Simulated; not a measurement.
{"formula": "HoNiSb", "space_group": "F-43m", "property": "formation and cohesive energy", "units": {"formation energy": "eV per atom"}, "notes": ["The measured volume is a single paper's, mostly at room temperature, and other papers' can differ from it by 1 or 2%.", "These energies are for 0 K, without zero-point motion, and without spin–orbit coupling unless their method names it.", "The starting structure is a measured one from the Crystallography Open Database, with 3 atoms in the primitive cell.", "Our PAW files hold the 4f electrons of Ho in the core, as those of a trivalent ion, so its 4f moments and levels are left out unless a method treats that shell by name.", "A method without structure_from relaxed the crystal itself. Its time sums all of its runs on this crystal, with any search of magnetic orders. A method with structure_from starts from that ground state, whose runs its time leaves out, and so does one with relaxed_again_from, which then relaxes the crystal by its own method. Runs on elements and free atoms, which many crystals share, are mostly left out too. Machines differ, so like runs' times can differ severalfold. K-points are counted before symmetry."], "notes_on_several_methods": [{"methods": ["HSE06", "HSE06+D3", "HSEsol", "r²SCAN0", "r²SCANh", "HSE06, corrected for spin–orbit coupling"], "note": "Elemental Ni's magnetic order and energy are in doubt, since its d orbitals have several states. In our tests in HSE06, a ferromagnet of lower symmetry lay 0.05 eV per atom below the cubic one that was compared."}], "calculated": {"the local density approximation": [{"method": "LDA", "program": "our DFT code", "notes": ["Its PAW files were made for PBE, and in tests two programs' LDA formation energies typically differed by 0.01 eV per atom, and by 0.02 in oxides."], "values": {"formation energy": -0.992}, "volume_above_measured_percent": -5.6, "vCPU_hours": 0.048, "longest_run": "Our DFT code, LDA relaxation (3 atoms, 7×7×7 k-mesh, 5 steps): 9 s on 4 vCPUs (Intel Xeon)"}], "GGAs": [{"method": "AM05", "program": "VASP 6.6.1", "values": {"formation energy": -0.936}, "volume_above_measured_percent": -2.5}, {"method": "BLYP", "program": "our DFT code", "values": {"formation energy": -0.869}, "volume_above_measured_percent": 7.6, "vCPU_hours": 0.058, "longest_run": "Our DFT code, BLYP relaxation (3 atoms, 7×7×7 k-mesh, 6 steps): 13 s on 4 vCPUs (Intel Xeon)"}, {"method": "PBE", "program": "VASP 6.6.1", "values": {"formation energy": -0.904}, "volume_above_measured_percent": 2.2}, {"method": "PBE", "program": "our DFT code", "values": {"formation energy": -0.904}, "volume_above_measured_percent": 2.1, "vCPU_hours": 0.051, "longest_run": "Our DFT code, PBE relaxation (3 atoms, 7×7×7 k-mesh, 5 steps): 11 s on 4 vCPUs (Intel Xeon)"}, {"method": "PBEsol", "program": "our DFT code", "values": {"formation energy": -0.953}, "volume_above_measured_percent": -2.6, "vCPU_hours": 0.047, "longest_run": "Our DFT code, PBEsol relaxation (3 atoms, 7×7×7 k-mesh, 5 steps): 9 s on 4 vCPUs (Intel Xeon)"}, {"method": "PBEsol", "program": "VASP 6.6.1", "values": {"formation energy": -0.952}, "volume_above_measured_percent": -2.6}, {"method": "revPBE", "program": "our DFT code", "values": {"formation energy": -0.882}, "volume_above_measured_percent": 4.2, "vCPU_hours": 0.05, "longest_run": "Our DFT code, revPBE relaxation (3 atoms, 7×7×7 k-mesh, 5 steps): 12 s on 4 vCPUs (Intel Xeon)"}, {"method": "RPBE", "program": "our DFT code", "values": {"formation energy": -0.875}, "volume_above_measured_percent": 5.0, "vCPU_hours": 0.047, "longest_run": "Our DFT code, RPBE relaxation (3 atoms, 7×7×7 k-mesh, 5 steps): 11 s on 4 vCPUs (Intel Xeon)"}], "GGAs with dispersion forces": [{"method": "BEEF-vdW", "program": "VASP 6.6.1", "values": {"formation energy": -0.872}, "volume_above_measured_percent": 3.5}, {"method": "optB86b-vdW", "program": "VASP 6.6.1", "values": {"formation energy": -0.932}, "volume_above_measured_percent": -0.2}, {"method": "optB88-vdW", "program": "VASP 6.6.1", "values": {"formation energy": -0.93}, "volume_above_measured_percent": 1.5}, {"method": "PBE+D3", "program": "our DFT code", "values": {"formation energy": -0.941}, "volume_above_measured_percent": -1.7, "vCPU_hours": 0.049, "longest_run": "Our DFT code, PBE+D3 relaxation (3 atoms, 7×7×7 k-mesh, 5 steps): 9 s on 4 vCPUs (Intel Xeon)"}, {"method": "rev-vdW-DF2", "program": "VASP 6.6.1", "values": {"formation energy": -0.93}, "volume_above_measured_percent": 0.0}, {"method": "revPBE+D3", "program": "our DFT code", "values": {"formation energy": -0.938}, "volume_above_measured_percent": -3.1, "vCPU_hours": 0.051, "longest_run": "Our DFT code, revPBE+D3 relaxation (3 atoms, 7×7×7 k-mesh, 5 steps): 10 s on 4 vCPUs (Intel Xeon)"}, {"method": "rVV10", "program": "VASP 6.6.1", "values": {"formation energy": -0.838}, "volume_above_measured_percent": 4.3}, {"method": "vdW-DF-cx", "program": "VASP 6.6.1", "values": {"formation energy": -0.944}, "volume_above_measured_percent": -1.7}, {"method": "vdW-DF2", "program": "VASP 6.6.1", "values": {"formation energy": -0.804}, "volume_above_measured_percent": 10.9}, {"method": "vdW-DF3-opt2", "program": "VASP 6.6.1", "values": {"formation energy": -0.935}, "volume_above_measured_percent": -0.5}], "meta-GGAs": [{"method": "LAK", "program": "VASP 6.6.1", "values": {"formation energy": -0.868}, "volume_above_measured_percent": 4.4}, {"method": "MS2", "program": "VASP 6.6.1", "values": {"formation energy": -0.913}, "volume_above_measured_percent": -2.4}, {"method": "OFR2", "program": "VASP 6.6.1", "notes": ["In our tests this functional took one or more elements, which it isn't run on, to energies that seem too low by over 0.1 eV per atom. A compound could do the same."], "values": {"formation energy": -0.986}, "volume_above_measured_percent": -1.7}, {"method": "revTPSS", "program": "VASP 6.6.1", "notes": ["In our tests this functional took one or more elements, which it isn't run on, to energies that seem too low by over 0.1 eV per atom. A compound could do the same."], "values": {"formation energy": -0.918}, "volume_above_measured_percent": -2.3}, {"method": "r²SCAN+D3", "program": "our DFT code", "values": {"formation energy": -1.034}, "volume_above_measured_percent": -1.8, "vCPU_hours": 0.071, "longest_run": "Our DFT code, r²SCAN+D3 relaxation (3 atoms, 7×7×7 k-mesh, 5 steps): 16 s on 4 vCPUs (Intel Xeon)"}, {"method": "r²SCAN+D4", "program": "our DFT code", "values": {"formation energy": -1.02}, "volume_above_measured_percent": -1.1, "vCPU_hours": 0.072, "longest_run": "Our DFT code, r²SCAN+D4 relaxation (3 atoms, 7×7×7 k-mesh, 5 steps): 17 s on 4 vCPUs (Intel Xeon)"}], "hybrid functionals": [{"method": "HSE06", "program": "our DFT code", "values": {"formation energy": -1.081}, "volume_above_measured_percent": -0.3, "notes_on_the_results": {"notes": ["Its formation energy is from hcp Ho (space group P6_3/mmc, with weak ferromagnetic 5d moments in HSE06), fcc Ni (space group Fm-3m, antiferromagnetic in the lowest state that our search found in HSE06, unlike the real metal) and rhombohedral Sb (space group R-3m)."]}}, {"method": "HSE06+D3", "program": "our DFT code", "values": {"formation energy": -1.17}, "volume_above_measured_percent": -5.3, "vCPU_hours": 0.64, "longest_run": "Our DFT code, HSE06+D3 relaxation (3 atoms, 5×5×5 k-mesh, 5 steps): 36 s on 16 vCPUs (AMD EPYC)"}, {"method": "HSEsol", "program": "our DFT code", "values": {"formation energy": -1.134}, "volume_above_measured_percent": -3.4, "vCPU_hours": 0.45, "longest_run": "Our DFT code, HSEsol relaxation (3 atoms, 5×5×5 k-mesh, 5 steps): 35 s on 16 vCPUs (AMD EPYC)"}, {"method": "r²SCAN0", "program": "our DFT code", "values": {"formation energy": -1.112}, "volume_above_measured_percent": -1.5, "vCPU_hours": 0.71, "longest_run": "Our DFT code, r²SCAN0 relaxation (3 atoms, 5×5×5 k-mesh, 4 steps): 49 s on 16 vCPUs (AMD EPYC)", "notes_on_the_results": {"notes": ["Its formation energy is from hcp Ho (space group P6_3/mmc, with weak ferromagnetic 5d moments in r²SCAN0), fcc Ni (space group Fm-3m, antiferromagnetic in the lowest state that our search found in r²SCAN0, unlike the real metal) and rhombohedral Sb (space group R-3m)."]}}, {"method": "r²SCANh", "program": "our DFT code", "values": {"formation energy": -1.078}, "volume_above_measured_percent": -0.8, "vCPU_hours": 0.75, "longest_run": "Our DFT code, r²SCANh relaxation (3 atoms, 5×5×5 k-mesh, 4 steps): 60 s on 16 vCPUs (Intel Xeon)"}, {"method": "HSE06, corrected for spin–orbit coupling", "program": "our DFT code", "structure_from": "HSE06", "spin_orbit_shift_from": {"formation energy": "r²SCAN+SOC in VASP"}, "values": {"formation energy": -1.077}, "notes_on_the_results": {"notes": ["Its formation energy is from hcp Ho (space group P6_3/mmc, with weak ferromagnetic 5d moments in HSE06), fcc Ni (space group Fm-3m, antiferromagnetic in the lowest state that our search found in HSE06, unlike the real metal) and rhombohedral Sb (space group R-3m)."]}}]}, "without_a_value": [{"methods": ["B3LYP in our DFT code"], "why": "It ran, and gave no value of this that we count. Its report says: Elemental Sb couldn't be calculated in B3LYP, so there is no formation energy."}, {"methods": ["r²SCAN in ABINIT"], "why": "Our set-up doesn't run it."}, {"methods": ["SCAN in VASP"], "why": "Our set-up doesn't run it."}, {"methods": ["r²SCAN-L in VASP"], "why": "Our set-up doesn't run it."}]}